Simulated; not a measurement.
{"formula": "La4Ru2Zn3", "space_group": "C2/m", "property": "orbital make-up of the electronic states", "method": {"name": "r²SCAN, with Löwdin's projections of the states", "program": "our DFT code", "known_error": "In our tests on 61 crystals, our DFT code and VASP agreed within 0.05 eV on a centre and 1 point on a share nine times in ten, but another choice of orbitals often changes a share by 10 to 60% of itself, and typically moves a centre by 0.1 eV, or by 0.3 for an early metal's d and 0.7 for a metal's p."}, "notes": ["Our DFT code projects the states on free atoms' orbitals, made orthogonal by Löwdin's method, and our own script averages over energy, so counts and shares are approximate.", "A shell's centre is the mean energy of the middle 80% of its filled states, over all its element's atoms, and its marks are the means around their 10% and 90% points. Its count includes its share of the bonds, so a formally empty shell has one too.", "In our tests against measurement (in arXiv:1505.05245 and arXiv:2007.11150), r²SCAN put the d states of Zn and Cd 1.6 to 3.2 eV too high.", "Energies are from the Fermi level, and states are counted down to −12 eV, or −17 for La 5d and Zn 3d. A shell may have gaps between its marks, so its centre is a mean and needn't be a level. Weight in a distant band can pull a mark far out, and the centre too.", "Densities of states are of both spins, and are converged to about 5%, except beside narrow peaks and in dips. Those at the Fermi level are averaged over about 0.1 eV, so beside a steep edge they take in its tail.", "The rest of the states lies in shells that aren't named, such as most elements' outer s, or in no orbital, as between the atoms. Most metals' empty p shells aren't projected on, so their neighbours' counts and shares take in part of that weight.", "The d shell of La is wide enough to take in part of the neighbours' states, so its weight in the filled states and at the Fermi level can be too high.", "The f shell of La is empty in the free atom, so its count is mixed in from other states, and its weight in the filled states and at the Fermi level depends much on the projection."], "values": {"filled_shells": {"La 5d": {"electrons_per_atom": 2.4, "centre_eV": -1.75, "lower_mark_eV": -4.5, "upper_mark_eV": -0.3}, "La 4f": {"electrons_per_atom": 0.2, "centre_eV": -1.45, "lower_mark_eV": -3.6, "upper_mark_eV": -0.2}, "Ru 4d": {"electrons_per_atom": 7.6, "centre_eV": -2.0, "lower_mark_eV": -3.5, "upper_mark_eV": -1.0}, "Zn 3d": {"electrons_per_atom": 9.9, "centre_eV": -7.18, "lower_mark_eV": -7.4, "upper_mark_eV": -7.0}}, "states_at_the_fermi_level_per_eV_per_atom": 0.71, "mean_states_per_eV_per_atom_in_ranges_from_the_fermi_level": {"−1.5 to 0 eV": 0.82, "−0.3 to 0 eV": 0.67, "0 to 0.3 eV": 0.68, "0 to 1.5 eV": 0.89}, "shares_at_the_fermi_level_percent": {"La 5d": 53, "Ru 4d": 17, "La 4f": 6, "Zn 3d": 1, "the rest": 23}, "states_at_the_fermi_level_per_eV_per_atom_of_its_element": {"La 5d": 0.85, "La 4f": 0.092, "Ru 4d": 0.56, "Zn 3d": 0.015}}, "structure": {"cell": {"a": 16.309, "b": 4.064, "c": 7.477, "beta": 115.84}, "sites": [["La", "4i", 0.2209, 0, 0.1825], ["La", "4i", 0.431, 0, 0.6212], ["Ru", "4i", 0.4156, 0, 0.0565], ["Zn", "2a", 0, 0, 0], ["Zn", "4i", 0.1005, 0, 0.7365]], "relaxed_in": "r²SCAN", "starting_structure": "a calculated one from the Alexandria database"}, "ground_state": {"method": "r²SCAN", "program": "our DFT code", "energy_above_hull_meV_per_atom": 80, "magnetic_order": "none"}, "notes_on_the_results": {"notes": ["Within 1.5 eV of the Fermi level the density of states, per eV and atom and averaged over about 0.1 eV, is highest (1.32) at −1.45 eV. It stays above half of that from −2.93 to −1.07 eV, which reaches beyond those 1.5 eV. Within 1.5 eV of the Fermi level it is lowest (0.54) at −0.85 eV."]}, "run_times": {"this_property": ["Our DFT code, r²SCAN single point with density of states (9 atoms, 486 k-points, 2,890-point k-mesh for the density of states): 77 s on 16 vCPUs (AMD EPYC)."]}}